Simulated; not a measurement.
{"formula": "HgZn3Se4", "space_group": "Pmn2_1", "property": "refractive index and optical absorption", "method": {"name": "r²SCAN+rVV10 by independent particles, moved to HSE06's gap, without excitons, local fields, phonons or spin–orbit coupling", "program": "dft", "known_error": "In our tests on 54 crystals with direct gaps over 1.2 eV, it missed the refractive index measured below the gap by 3% on average, while Abbe numbers were about a quarter too high, and absorption near the edge was often only half the measured."}, "notes": ["If p, d or f levels of Hg form a band edge, spin–orbit coupling mixes them, which can shrink the spread between polarisations.", "The onsets share the error of HSE06's gap. In our tests on 150 semiconductors to which it gave 1 to 4 eV, HSE06 missed the measured gap by 0.3 eV on average, and was up to about 1 eV too narrow in ionic ones.", "The remaining notes are on the crystal's structure and ground state.", "Without spin–orbit coupling, a narrow gap in r²SCAN+rVV10 of a compound of Sb, Te, Hg or Tl can be too wide as well as too narrow."], "caution": "Some of these results are doubtful; see the notes after them.", "values": {"refractive_index_at_long_wavelengths": 2.6, "electronic_permittivity": 6.76, "refractive_index_at_589_nm": 2.86, "refractive_index_at_589_nm_by_polarisation": {"along a": 2.85, "along b": 2.83, "along c": 2.91}, "birefringence_at_long_wavelengths": 0.032, "birefringence_at_589_nm": 0.08, "abbe_number": null, "onset_of_direct_absorption_at_1_per_μm_eV": 1.76, "onset_above_band_gap_eV": 0.07, "onset_of_direct_absorption_at_10_per_μm_eV": 3.12, "direct_absorption_at_589_nm_per_μm": 4.3, "efficiency_of_an_ideal_solar_cell_0.5_μm_thick_by_direct_absorption_percent": 26.5}, "structure": {"cell": {"a": 8.127, "b": 7.031, "c": 6.69}, "sites": [["Hg", "2a", 0, 0.1651, 0], ["Zn", "2a", 0, 0.8261, 0.4948], ["Zn", "4b", 0.2495, 0.3357, 0.4927], ["Se", "2a", 0, 0.161, 0.3953], ["Se", "2a", 0, 0.8109, 0.86], ["Se", "4b", 0.2364, 0.6579, 0.3583]], "relaxed_in": "r²SCAN+rVV10", "starting_structure": "a calculated one from the Alexandria database"}, "ground_state": {"method": "r²SCAN+rVV10", "program": "dft", "energy_above_hull_meV_per_atom": 15, "magnetic_order": "none"}, "notes_on_the_results": {"notes": ["Every transition is moved up by 0.57 eV, which makes the least direct gap 1.70 eV, as in HSE06. That is also its band gap.", "The transition across r²SCAN+rVV10's least direct gap, at Γ, is allowed: its Kane energy 2|p|²/m is 3.55 eV, as a mean over polarisations (11 along a, 0.00 along b and 0.00 along c). Another strong transition lies only 0.08 eV higher, and isn't counted.", "Some polarisation reaches 1 per μm at 1.72 eV, and at 1.85 eV all of them do, a spread of 0.13 eV. By axis, it is first reached at 1.72 eV along a, 1.77 eV along b and 1.85 eV along c.", "Up to 9 eV, the mean ε₂, smoothed, has peaks of 7.4 at 4.2 eV, 8.9 at 5.7 eV and 10 at 7.2 eV.", "Light of 589 nm lies above the direct gap, so the index there is the real part of a complex one, which we haven't tested and which can change fast with the wavelength. The mean index doesn't rise from 656 nm to 486, where it is 2.89 and 2.87, so it has no Abbe number.", "Sunlight (AM1.5G) offers 22.6 mA/cm² above the band gap of 1.70 eV, of which a film 500 nm thick on a mirror, with no reflection at its front, absorbs 20.6. With only the radiative loss of a perfect absorber with that gap, a film's efficiency would be 26.5%.", "Spin–orbit coupling, which is left out, narrows the least direct gap by 0.12 eV, and may move the onsets by as much."]}, "run_times": {"this_property": ["HSE06 single point (16 atoms, 54 k-points): 43 s on 16 vCPUs (AMD EPYC).", "r²SCAN+rVV10 single point with independent-particle optics, 2 runs (16 atoms, 48 k-points): 69 s (1 k-point for the optics, 24 empty bands) and 16 min (71 empty bands) on 4 vCPUs (AMD EPYC).", "Together these used 79 vCPU-minutes."]}}